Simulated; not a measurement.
{"material": "amorphous In₆₅Sn₃₅ oxide", "family": "amorphous oxide semiconductors", "design": {"base": "In", "second": "Sn", "second_percent": 35, "third": null, "third_percent": 0, "fourth": null, "fourth_percent": 0}, "nominal_atomic_percent": {"In": 24.3, "O": 62.62, "Sn": 13.08}, "method": "One cell of this glass, which learned potentials quenched from the melt and DFT then relaxed. One cell's values scatter about the glass's. Springs kept the hot anions from pairing. So fast a quench leaves more disorder than a real glass has, and the composition may really crystallise or unmix. VASP then calculated the cells in r²SCAN+rVV10 at one k-point, without spin. A cell counts as relaxed if no force is over 0.15 eV/Å. A learned potential proposes how the ions follow a strain or a field, and directions in which it slides are pinned. That can leave one cell's modulus a fifth too high. The moduli are Voigt's averages, an upper bound. Neighbours are counted within 1.32 times the cation's usual distance to its three nearest anions, and their means are over the cations. The mean bond length averages each kind of bond's median. The formation energy is from the elements' crystals and molecules, whose runs had their own cutoff and k-meshes, with no correction. The electrons' responses are plain r²SCAN's. The spectrum is of independent electrons on a finer mesh, with the empty bands raised by HSE06's shift. Tauc's line is fitted where α is 30,000 to 200,000 per cm, and no gap is given where it ends well below the cells' lowest transitions. The index is at 633 nm, from ε∞ in a finite field, with that spectrum's dispersion.", "check_against_measurements": {"summary": "Against measurements on dense films and bulk glasses of oxides and oxynitrides, this method's mean error, and its root-mean-square error in a change, were: density 1% low and 5% (45 cases); Young's modulus 18% low and 21% (29 cases); index 1% high and 3% (34 cases); dielectric constant κ 3% low and 37% (76 cases); Tauc gap 13% low and 23% (31 cases, and 1 with no value). Over amorphous materials of all sorts, they were 1% high and 2% for 50 bond lengths, and 1% high and 13% for 53 coordination numbers. No formation energy or thermal conductivity was compared.", "properties": {"density": {"bar": "met", "least_change_taken_as_resolved": "12%"}, "Young's modulus": {"bar": "missed, with an error in a change of 21% (23% among films), against a bar of 11% and 64% for predicting no change", "least_change_taken_as_resolved": "26%"}, "refractive index": {"bar": "missed, with an error in a change of 4.1% among films, against a bar of 3.5% and 19% for predicting no change", "least_change_taken_as_resolved": "7%"}, "dielectric constant κ": {"bar": "missed, with an error in a change of 37% (45% among films), against a bar of 15% and 90% for predicting no change", "least_change_taken_as_resolved": "57%"}, "mean bond length": {"bar": "missed, with an error in a change of 2.7% among films, against a bar of 2% and 22% for predicting no change", "least_change_taken_as_resolved": "4%"}, "mean coordination number": {"bar": "missed, with an error in a change of 13% (15% among films), against a bar of 10% and 69% for predicting no change", "least_change_taken_as_resolved": "17%"}}}, "atoms_in_the_cell": {"In": 24, "O": 62, "Sn": 13}, "density_g_per_cm3": 6.747, "youngs_modulus_gpa": 120.917, "mean_coordination": 5.703, "mean_bond_length_angstrom": 2.12, "formation_energy_ev_per_atom": -1.782, "bulk_modulus_gpa": 121.271, "shear_modulus_gpa": 45.327, "failures": [], "structure_from_the_learned_potential": {"cubic_cell_side_angstrom": 10.978, "positions_angstrom": {"In": [[5.488, 6.531, 1.366], [1.343, 1.362, 6.398], [5.305, 8.14, 9.575], [2.187, 1.751, 1.36], [2.426, 10.697, 9.49], [4.455, 2.095, 7.791], [2.019, 4.933, 6.662], [1.179, 2.895, 9.423], [2.562, 7.062, 4.055], [0.202, 4.107, 4.06], [0.756, 7.379, 9.595], [5.668, 3.382, 2.059], [9.144, 2.553, 7.625], [2.352, 8.147, 1.061], [7.635, 8.473, 6.344], [6.946, 10.913, 8.554], [10.56, 7.298, 5.266], [9.501, 3.329, 1.425], [2.773, 8.394, 7.16], [8.283, 8.397, 10.221], [6.289, 5.384, 7.716], [6.759, 2.832, 10.05], [10.434, 10.722, 0.135], [10.117, 0.842, 3.338]], "O": [[6.547, 9.912, 10.451], [3.838, 9.327, 8.64], [9.685, 8.276, 6.789], [6.996, 8.76, 8.298], [8.322, 2.164, 5.8], [2.358, 6.09, 10.396], [5.993, 0.93, 6.926], [5.948, 9.994, 2.168], [8.277, 0.029, 3.672], [2.583, 3.512, 0.024], [1.255, 9.28, 10.533], [3.532, 6.118, 5.71], [6.318, 2.319, 4.03], [8.136, 1.581, 9.125], [10.677, 1.134, 7.682], [5.125, 5.07, 3.071], [2.612, 6.235, 2.186], [3.92, 2.231, 2.524], [8.284, 10.556, 6.664], [6.443, 1.851, 0.935], [5.207, 4.664, 0.367], [1.151, 3.448, 2.285], [0.871, 8.323, 3.975], [4.733, 7.453, 3.577], [3.168, 9.029, 5.222], [9.582, 2.828, 3.592], [9.69, 6.884, 9.446], [2.528, 1.367, 8.168], [0.985, 5.831, 4.952], [5.345, 1.138, 9.547], [7.221, 7.304, 2.287], [3.806, 3.045, 6.01], [2.65, 4.033, 8.373], [6.285, 6.947, 6.257], [9.103, 5.325, 4.812], [9.586, 9.878, 9.323], [2.487, 0.894, 4.726], [8.055, 4.459, 8.173], [5.345, 3.74, 8.768], [6.822, 6.963, 10.519], [0.053, 10.902, 5.171], [7.675, 4.379, 2.646], [3.439, 0.218, 0.401], [4.65, 6.315, 8.645], [8.209, 4.085, 10.931], [1.005, 1.127, 10.547], [0.896, 3.308, 5.837], [9.054, 7.937, 3.904], [0.496, 7.075, 0.739], [5.069, 0.201, 4.624], [9.614, 1.283, 1.292], [3.039, 9.445, 2.688], [4.33, 8.003, 0.479], [10.62, 3.874, 8.332], [6.704, 9.277, 4.628], [10.318, 5.246, 2.306], [6.35, 4.441, 5.726], [10.884, 4.19, 10.868], [9.018, 9.322, 1.1], [1.41, 6.887, 7.606], [1.235, 9.841, 7.601], [0.911, 0.207, 2.418]], "Sn": [[9.411, 4.951, 9.586], [10.231, 10.172, 7.372], [1.661, 10.153, 4.04], [7.84, 3.648, 4.577], [3.825, 4.829, 9.84], [7.83, 9.254, 2.741], [4.195, 1.97, 4.446], [8.706, 6.167, 2.953], [5.407, 0.182, 0.494], [1.303, 5.174, 1.052], [5.318, 5.93, 4.828], [7.052, 0.564, 5.235], [4.78, 9.418, 3.778]]}}, "structure_relaxed_by_dft": {"cubic_cell_side_angstrom": 10.92, "positions_angstrom": {"In": [[5.308, 6.565, 1.786], [1.267, 1.244, 6.468], [5.136, 8.196, 9.266], [2.258, 1.474, 1.443], [2.266, 10.58, 9.285], [4.366, 2.51, 7.744], [1.569, 4.928, 6.813], [1.383, 2.888, 9.472], [2.219, 6.698, 3.831], [0.646, 3.819, 3.925], [1.078, 7.524, 9.509], [5.595, 3.372, 2.116], [9.183, 2.692, 7.578], [2.698, 8.728, 1.071], [7.119, 8.398, 6.456], [6.557, 0.13, 8.275], [10.19, 7.215, 5.182], [9.591, 3.285, 1.407], [2.537, 8.187, 6.795], [8.345, 8.363, 10.162], [6.515, 5.519, 7.883], [6.841, 2.773, 10.106], [10.332, 10.713, 0.074], [10.069, 0.892, 3.284]], "O": [[6.509, 9.768, 10.143], [3.06, 8.67, 8.828], [9.264, 8.283, 6.64], [5.616, 9.352, 7.536], [8.399, 2.265, 5.744], [2.208, 5.989, 10.43], [5.666, 1.355, 6.598], [5.939, 9.797, 2.043], [8.271, 10.862, 3.709], [2.78, 3.468, 0.129], [1.092, 9.263, 10.668], [3.131, 6.16, 5.786], [6.377, 2.418, 3.994], [7.963, 1.609, 8.864], [10.511, 1.115, 7.71], [5.401, 5.04, 3.381], [2.366, 4.779, 2.967], [3.948, 2.097, 2.6], [7.985, 10.545, 6.638], [6.382, 1.798, 0.978], [5.202, 4.837, 0.591], [0.822, 2.857, 2.064], [1.101, 8.273, 4.767], [4.245, 7.354, 3.415], [3.396, 9.357, 5.367], [9.619, 2.931, 3.638], [9.997, 6.892, 10.02], [2.584, 1.397, 8.122], [0.579, 5.656, 4.973], [5.208, 1.2, 9.527], [7.322, 7.238, 1.679], [3.928, 3.438, 5.7], [2.839, 4.042, 8.324], [5.845, 6.782, 6.281], [8.654, 5.667, 4.628], [9.536, 9.808, 9.182], [2.528, 0.977, 4.817], [8.416, 4.666, 8.007], [5.518, 3.848, 8.912], [7.183, 7.337, 8.828], [10.914, 10.893, 5.149], [7.737, 4.299, 2.458], [3.45, 10.799, 0.318], [4.631, 6.258, 8.713], [8.373, 4.071, 10.738], [1.077, 1.075, 10.486], [0.953, 3.169, 5.845], [9.332, 7.932, 3.355], [1.623, 7.107, 1.847], [5.379, 0.128, 4.404], [9.43, 1.235, 1.25], [3.179, 9.8, 2.796], [4.458, 7.854, 0.371], [10.892, 3.94, 8.228], [6.712, 8.655, 4.349], [10.407, 5.241, 2.124], [6.494, 4.3, 6.012], [0.124, 4.146, 10.785], [8.928, 9.373, 0.969], [1.072, 6.846, 7.566], [1.114, 9.854, 7.443], [0.874, 10.913, 2.475]], "Sn": [[9.674, 5.016, 9.524], [10.005, 10.122, 7.221], [1.724, 10.105, 4.185], [7.839, 3.808, 4.533], [3.893, 4.886, 9.928], [7.82, 9.165, 2.649], [4.327, 1.832, 4.562], [8.704, 6.125, 2.64], [5.461, 0.082, 0.437], [1.448, 5.058, 1.187], [4.897, 5.323, 5.262], [7.132, 0.789, 5.178], [4.808, 9.221, 3.875]]}}, "run_times": ["melt and quench on the learned potential PET-MAD-S 1.6, 2 runs (99 atoms): 5,874 to 6,115 s each on 4 vCPUs (Intel Xeon).", "r²SCAN+rVV10 relaxation in VASP, 6 runs (99 atoms): 493 to 5,262 s each on 16 vCPUs (AMD EPYC, Intel Xeon).", "r²SCAN response to a field in VASP, 4 runs (99 atoms): 1,746 to 3,998 s each on 16 vCPUs (AMD EPYC, Intel Xeon).", "r²SCAN+rVV10 force constants in VASP, 4 runs (99 atoms): 785 to 1,154 s each on 16 vCPUs (AMD EPYC, Intel Xeon).", "r²SCAN+rVV10 elastic constants in VASP, 6 runs (99 atoms): 1,225 to 2,389 s each on 16 vCPUs (AMD EPYC, Intel Xeon).", "HSE06 levels in VASP, 4 runs (99 atoms): 200 to 341 s each on 16 vCPUs (AMD EPYC, Intel Xeon).", "r²SCAN optical spectrum in VASP, 4 runs (99 atoms): 1,059 to 2,260 s each on 16 vCPUs (AMD EPYC, Intel Xeon).", "melt and quench on the learned potential PET-MAD-S 1.6, 4 runs (99 atoms): 2,644 to 5,347 s each on 16 vCPUs (AMD EPYC, Intel Xeon)."]}